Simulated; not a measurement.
{"formula": "Ba2AuGa3", "space_group": "Fmmm", "property": "electric field gradients and quadrupole couplings", "method": {"name": "r²SCAN", "program": "dft", "known_error": "These runs use's own PAW data, which differ from the ground state's."}, "notes": ["The gradients are for atoms at rest. Vzz is the tensor's principal value of largest size. A coupling is the size of eQVzz/h, for the isotope's tabulated quadrupole moment Q (Stone, IAEA, INDC(NDS)-0833, 2021). A site's number counts its element's sites in the structure's order.", "Spin–orbit coupling is left out, which can move the gradients at and beside Au. In our tests it moved some heavy elements' by next to nothing, and Bi's in Bi₂Se₃ by over half."], "caution": "Some of these results are doubtful; see the notes after them.", "structure": {"cell": {"a": 8.996, "b": 9.836, "c": 15.562}, "sites": [["Ba", "8f", 0.25, 0.25, 0.25], ["Ba", "8h", 0, 0.2314, 0], ["Au", "8i", 0, 0, 0.1675], ["Ga", "8i", 0, 0, 0.3373], ["Ga", "16n", 0.2395, 0, 0.4183]], "relaxed_in": "r²SCAN", "starting_structure": "a calculated one from the Alexandria database"}, "values": {"sites": {"Ba1": {"Vzz_1e21_V_per_m2": -9.81, "asymmetry": 0.49, "isotope": "137Ba", "quadrupole_coupling_size_MHz": 56.0, "highest_NQR_line_MHz": 29.1}, "Ba2": {"Vzz_1e21_V_per_m2": -7.43, "asymmetry": 0.52, "isotope": "137Ba", "quadrupole_coupling_size_MHz": 42.4, "highest_NQR_line_MHz": 22.1}, "Au": {"Vzz_1e21_V_per_m2": 47.4, "asymmetry": 0.05, "Vzz_axis": "along b", "isotope": "197Au", "quadrupole_coupling_size_MHz": 628, "highest_NQR_line_MHz": 314}, "Ga1": {"Vzz_1e21_V_per_m2": 3.55, "asymmetry": 0.17, "isotope": "69Ga", "quadrupole_coupling_size_MHz": 14.7, "highest_NQR_line_MHz": 7.38}, "Ga2": {"Vzz_1e21_V_per_m2": 3.76, "asymmetry": 0.52, "isotope": "69Ga", "quadrupole_coupling_size_MHz": 15.5, "highest_NQR_line_MHz": 8.11}}}, "ground_state": {"method": "r²SCAN", "program": "dft", "energy_above_hull_meV_per_atom": 47, "magnetic_order": "none"}, "notes_on_the_results": {"notes": ["By Löwdin's projections in the DFT code, Au's d orbitals hold 9.64 electrons, and dxy + dx²−y² − (dxz + dyz)/2 − dz² is −0.05, with z along the axis of Vzz. These counts move charge from anions to cations, so they compare only between sites with like neighbours, and to about 0.03 electron. A positive imbalance makes Vzz more positive, but uneven p orbitals, which aren't counted, often outweigh it.", "The gradient at Au is less sure than the known error says. Those of linear gold(I) were 11 to 38% too small, and those of square-planar gold(III) up to 1.9 mm/s off, most of all where the measured one is near zero.", "At Ba1, Ba2, Ga1 and Ga2, a coarser mesh of k-points may change the gradient by up to a quarter, or by 0.04 × 10²¹ V/m² where it is small."]}, "run_times": {"this_property": ["r²SCAN single point with electric field gradients (12 atoms, 576 k-points): 2.0 min on 4 vCPUs (Intel Xeon).", "r²SCAN single point with electric field gradients on a coarser k-mesh as a check (12 atoms, 288 k-points): 32 s on 4 vCPUs (Intel Xeon).", "r²SCAN single point (12 atoms, 288 k-points): 20 s on 16 vCPUs (AMD EPYC).", "Together these used 15 vCPU-minutes."]}}